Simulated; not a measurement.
{"formula": "Pb3SnTe4", "space_group": "Pm-3m", "property": "band gap", "method": {"name": "HSE06, without phonons or spin–orbit coupling, but for the values that name the coupling", "program": "dft"}, "notes": ["The change that spin–orbit coupling makes to the gap is from HSE06 made self-consistent with it.", "In our tests on 16 gaps under 4 eV, HSE06 with the coupling was 0.2 eV narrower than measured on average, and it can be 1 eV narrower in an ionic crystal."], "caution": "Some of these results are doubtful; see the notes after them.", "values": {"band_gap_eV": 0.36, "gap_type": "direct", "valence_top_at": "R", "conduction_bottom_at": "R", "least_direct_gap_eV": 0.36, "band_gap_with_spin_orbit_eV": 0.0}, "structure": {"cell": {"a": 6.454}, "sites": [["Pb", "3c", 0, 0.5, 0.5], ["Sn", "1a", 0, 0, 0], ["Te", "1b", 0.5, 0.5, 0.5], ["Te", "3d", 0.5, 0, 0]], "relaxed_in": "r²SCAN+rVV10", "starting_structure": "an ordered model of a disordered alloy, made by putting other elements into a structure from the Materials Project or the Crystallography Open Database and relaxing it with the learned potential PET-OMat"}, "ground_state": {"method": "r²SCAN+rVV10", "program": "dft", "energy_above_hull_meV_per_atom": 5, "band_gap_eV": 0.2, "band_gap_with_spin_orbit_eV": 0.0, "magnetic_order": "none"}, "notes_on_the_results": {"notes": ["With the coupling, any gap is under 0.05 eV."], "on_the_method": {"known_error": "In our tests on 27 semiconductors to which it gave under 1 eV, HSE06 missed the measured gap by 0.2 eV on average."}}, "run_times": {"this_property": ["HSE06 single point with band energies, 4 runs (8 atoms, 54 k-points): from 15 s to 27 s (both of those: bands at 2 k-points) on 16 vCPUs (AMD EPYC), summing to 85 s.", "HSE06+SOC single point (8 atoms, 54 k-points): 3.7 min on 16 vCPUs (AMD EPYC).", "Together these used 82 vCPU-minutes."]}}